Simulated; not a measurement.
{"formula": "CsLiCoI4", "space_group": "P2_1/m", "property": "magnetic ground state among collinear orders", "method": {"name": "r²SCAN+U+rVV10 (U = 2.3 eV on Co)", "program": "dft", "known_error": "On oxides and halides with a U in our tests, it told rightly whether a magnet has a net moment or is an antiferromagnet in 158 of 184, missed measured ordered moments by 0.3 μB on average, and gave an order to 10 of 11 that really have none. Its competing phases and elements may have used any of our builds. Put on one zero, their energies agreed within 0.13 meV per atom in nine of ten, but about one magnetic run in fifty ended in another state."}, "notes": ["The moments are spins alone, and a site's is that within a sphere whose radius is about 0.4 of its atom's shortest bond.", "A label such as I1 counts that element's sites, in the structure's order.", "The values with spin–orbit coupling rest on a further run, with no atom moved and the spins started along c. All the others leave it out.", "In our tests on five chlorides and bromides, the gap in r²SCAN with a U was up to 1.5 eV too narrow."], "caution": "Some of these results are doubtful; see the notes after them.", "values": {"magnetic_order": "antiferromagnetic", "kind_of_order_is_decided_in_this_method": true, "net_moment_μB_per_formula_unit": 0.0, "site_moments_μB": {"Co": [2.57, -2.57], "I1": [0.03, -0.03], "I2": [0.04, -0.04], "I3": [0.04, -0.04]}, "with_spin_orbit": {"sizes_of_spin_moments_μB": {"Co": 2.56}}, "without_it_on_the_same_k_points": {"sizes_of_spin_moments_μB": {"Co": 2.57}}, "list_of_orders": [{"order": "the ground state's order (spins opposed in half of the Co–Co pairs at 6.46 Å, all at 6.57 Å and half at 7.21 Å)", "energy_meV_per_magnetic_atom": -2.1}, {"order": "spins opposed in half of the Co–Co pairs at 6.46 Å, none at 6.57 Å and half at 7.21 Å", "energy_meV_per_magnetic_atom": -2.1}, {"order": "spins opposed in all of the Co–Co pairs at 6.46 Å, none at 6.57 Å and all at 7.21 Å", "energy_meV_per_magnetic_atom": -1.7}, {"order": "spins opposed in all of the Co–Co pairs at 6.46 Å, all at 6.57 Å and all at 7.21 Å", "energy_meV_per_magnetic_atom": -1.5}, {"order": "parallel spins", "energy_meV_per_magnetic_atom": 0}]}, "structure": {"cell": {"a": 6.572, "b": 8.099, "c": 10.621, "beta": 109.05}, "sites": [["Cs", "2e", 0.1889, 0.25, 0.394], ["Li", "2e", 0.3862, 0.25, 0.9972], ["Co", "2e", 0.6686, 0.25, 0.797], ["I", "2e", 0.7918, 0.25, 0.5893], ["I", "2e", 0.9824, 0.25, 1.0191], ["I", "4f", 0.4119, 0.0001, 0.7912]], "relaxed_in": "r²SCAN+U+rVV10 (U = 2.3 eV on Co)", "starting_structure": "a calculated one from the Alexandria database"}, "ground_state": {"method": "r²SCAN+U+rVV10", "program": "dft", "energy_above_hull_meV_per_atom": 23}, "notes_on_the_results": {"notes": ["By their coarse meshes of k-points, the list's energies can be several meV off.", "Spins are opposed in half of the Co–Co pairs at 6.46 Å and in all at 6.57 Å. The spins form (111) layers 1.7 to 2.3 Å apart, two up and two down. With its spins parallel, the net moment is 3.00 μB per formula unit, which counts the spin outside the spheres too.", "This is the lowest state found from 11 collinear starts. The list's distances and energies, per Co, are from rougher runs with fewer k-points, on the structure relaxed from parallel spins. With the full k-points, and relaxed only where that promised a gain, this state lies 2.0 meV per Co below parallel spins. Relaxing this order promised next to no gain, so its structure is the one to which the parallel start relaxed. The list leaves out further states, from −1.5 up.", "The electrons with a U may settle in several states, and this is the lowest that a search found in this cell."]}}